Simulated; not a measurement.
{"formula": "C2H2O4Pb", "space_group": "P2_12_12_1", "property": "infrared spectrum", "method": {"name": "r²SCAN+rVV10, from the harmonic vibrations at Γ and the Born charges, with the response to a field in r²SCAN", "program": "dft", "known_error": "In our tests of r²SCAN on 200 measured infrared and Raman lines of 41 crystals, half of the frequencies were within 1.6% and nine in ten within 7%, soft ones worst, but no intensity was compared with a measurement."}, "notes": ["By symmetry, the optical modes are 27A, seen in Raman spectra alone; and 26B1 + 26B2 + 26B3, seen in both Raman and infrared spectra.", "Only a few kinds of bond are examined in naming a mode's motion, so it may also stretch others.", "The lines are at their harmonic, transverse frequencies. Stability away from Γ wasn't calculated. Intensities are areas, averaged over directions and for a mole of the formula as it's written. A relative one has the largest as 100, and is null where symmetry forbids the line. Brackets give the direction of the field that is absorbed. Only the main shares of the kinetic energy are given.", "Harmonic stretches of bonds to H lie several per cent above the real ones.", "The values leave out spin–orbit coupling.", "The remaining notes are on the crystal's structure and ground state.", "The gap in r²SCAN+rVV10 is typically 20 to 30% too narrow, by our tests.", "With spin–orbit coupling a gap in r²SCAN+rVV10 is usually too narrow, so it needn't be nearer the real one than the gap without."], "values": {"infrared_active_lines": 78, "strongest_line_cm-1": 1548, "its_intensity_km_per_mol": 1947, "total_intensity_km_per_mol": 5936, "highest_polar_longitudinal_frequency_cm-1": 3033, "lines": [{"frequency_cm-1": 36, "symmetry": "A", "relative_intensity": null, "raman_active": true, "kinetic_energy": "Pb 91%"}, {"frequency_cm-1": 49, "symmetry": "B1 (∥ c)", "relative_intensity": 0, "raman_active": true, "kinetic_energy": "Pb 77%, O 17%"}, {"frequency_cm-1": 49, "symmetry": "A", "relative_intensity": null, "raman_active": true, "kinetic_energy": "Pb 93%"}, {"frequency_cm-1": 56, "symmetry": "B2 (∥ b)", "relative_intensity": 0, "raman_active": true, "kinetic_energy": "Pb 92%"}, {"frequency_cm-1": 63, "symmetry": "B2 (∥ b)", "relative_intensity": 0, "raman_active": true, "kinetic_energy": "Pb 96%"}, {"frequency_cm-1": 70, "symmetry": "B3 (∥ a)", "relative_intensity": 2, "raman_active": true, "kinetic_energy": "Pb 68%, O 31%"}, {"frequency_cm-1": 73, "symmetry": "A", "relative_intensity": null, "raman_active": true, "kinetic_energy": "Pb 71%, O 20%"}, {"frequency_cm-1": 81, "symmetry": "B3 (∥ a)", "relative_intensity": 0, "raman_active": true, "kinetic_energy": "Pb 97%"}, {"frequency_cm-1": 82, "symmetry": "A", "relative_intensity": null, "raman_active": true, "kinetic_energy": "O 55%, Pb 27%, C 17%", "motion": "shifts HCO₂ groups"}, {"frequency_cm-1": 92, "symmetry": "B1 (∥ c)", "relative_intensity": 0, "raman_active": true, "kinetic_energy": "Pb 88%"}, {"frequency_cm-1": 95, "symmetry": "B2 (∥ b)", "relative_intensity": 5, "raman_active": true, "kinetic_energy": "O 48%, C 24%, Pb 24%", "motion": "shifts HCO₂ groups"}, {"frequency_cm-1": 96, "symmetry": "B1 (∥ c)", "relative_intensity": 3, "raman_active": true, "kinetic_energy": "O 72%, Pb 19%", "motion": "shifts HCO₂ groups"}, {"frequency_cm-1": 104, "symmetry": "B2 (∥ b)", "relative_intensity": 0, "raman_active": true, "kinetic_energy": "O 79%, C 16%", "motion": "shifts HCO₂ groups"}, {"frequency_cm-1": 105, "symmetry": "B3 (∥ a)", "relative_intensity": 7, "raman_active": true, "kinetic_energy": "O 50%, Pb 37%"}, {"frequency_cm-1": 107, "symmetry": "A", "relative_intensity": null, "raman_active": true, "kinetic_energy": "O 63%, C 24%", "motion": "shifts HCO₂ groups"}, {"frequency_cm-1": 113, "symmetry": "B2 (∥ b)", "relative_intensity": 1, "raman_active": true, "kinetic_energy": "O 83%"}, {"frequency_cm-1": 120, "symmetry": "B3 (∥ a)", "relative_intensity": 1, "raman_active": true, "kinetic_energy": "O 72%", "motion": "shifts HCO₂ groups"}, {"frequency_cm-1": 123, "symmetry": "A", "relative_intensity": null, "raman_active": true, "kinetic_energy": "O 81%, C 15%", "motion": "shifts HCO₂ groups"}, {"frequency_cm-1": 126, "symmetry": "B1 (∥ c)", "relative_intensity": 0, "raman_active": true, "kinetic_energy": "O 56%, C 25%", "motion": "shifts HCO₂ groups"}, {"frequency_cm-1": 131, "symmetry": "B3 (∥ a)", "relative_intensity": 1, "raman_active": true, "kinetic_energy": "O 81%, C 15%", "motion": "turns HCO₂ groups"}, {"frequency_cm-1": 131, "symmetry": "B2 (∥ b)", "relative_intensity": 0, "raman_active": true, "kinetic_energy": "O 83%", "motion": "shifts HCO₂ groups"}, {"frequency_cm-1": 137, "symmetry": "A", "relative_intensity": null, "raman_active": true, "kinetic_energy": "O 75%, C 20%", "motion": "shifts HCO₂ groups"}, {"frequency_cm-1": 138, "symmetry": "B1 (∥ c)", "relative_intensity": 2, "raman_active": true, "kinetic_energy": "O 74%"}, {"frequency_cm-1": 141, "symmetry": "B1 (∥ c)", "relative_intensity": 4, "raman_active": true, "kinetic_energy": "O 74%, C 16%", "motion": "shifts HCO₂ groups"}, {"frequency_cm-1": 149, "symmetry": "B2 (∥ b)", "relative_intensity": 0, "raman_active": true, "kinetic_energy": "O 72%, C 25%", "motion": "shifts HCO₂ groups"}, {"frequency_cm-1": 153, "symmetry": "B1 (∥ c)", "relative_intensity": 4, "raman_active": true, "kinetic_energy": "O 58%, C 26%", "motion": "turns HCO₂ groups"}, {"frequency_cm-1": 153, "symmetry": "A", "relative_intensity": null, "raman_active": true, "kinetic_energy": "O 72%, C 24%", "motion": "shifts HCO₂ groups"}, {"frequency_cm-1": 160, "symmetry": "A", "relative_intensity": null, "raman_active": true, "kinetic_energy": "O 73%, C 19%", "motion": "turns HCO₂ groups"}, {"frequency_cm-1": 161, "symmetry": "B3 (∥ a)", "relative_intensity": 0, "raman_active": true, "kinetic_energy": "O 66%, C 21%", "motion": "turns HCO₂ groups"}, {"frequency_cm-1": 165, "symmetry": "B3 (∥ a)", "relative_intensity": 0, "raman_active": true, "kinetic_energy": "O 78%, C 17%", "motion": "shifts HCO₂ groups"}, {"frequency_cm-1": 166, "symmetry": "B1 (∥ c)", "relative_intensity": 3, "raman_active": true, "kinetic_energy": "O 74%, C 19%", "motion": "shifts HCO₂ groups"}, {"frequency_cm-1": 171, "symmetry": "B2 (∥ b)", "relative_intensity": 0, "raman_active": true, "kinetic_energy": "O 74%, C 15%"}, {"frequency_cm-1": 184, "symmetry": "B1 (∥ c)", "relative_intensity": 0, "raman_active": true, "kinetic_energy": "O 78%"}, {"frequency_cm-1": 184, "symmetry": "B3 (∥ a)", "relative_intensity": 0, "raman_active": true, "kinetic_energy": "O 70%, C 19%", "motion": "shifts HCO₂ groups"}, {"frequency_cm-1": 186, "symmetry": "A", "relative_intensity": null, "raman_active": true, "kinetic_energy": "O 67%, C 23%", "motion": "shifts HCO₂ groups"}, {"frequency_cm-1": 189, "symmetry": "A", "relative_intensity": null, "raman_active": true, "kinetic_energy": "O 68%, C 21%", "motion": "turns HCO₂ groups"}, {"frequency_cm-1": 191, "symmetry": "B2 (∥ b)", "relative_intensity": 0, "raman_active": true, "kinetic_energy": "O 61%, C 31%", "motion": "shifts HCO₂ groups"}, {"frequency_cm-1": 197, "symmetry": "B3 (∥ a)", "relative_intensity": 1, "raman_active": true, "kinetic_energy": "O 60%, C 27%", "motion": "shifts HCO₂ groups"}, {"frequency_cm-1": 201, "symmetry": "B1 (∥ c)", "relative_intensity": 0, "raman_active": true, "kinetic_energy": "O 62%, C 24%", "motion": "turns HCO₂ groups"}, {"frequency_cm-1": 207, "symmetry": "B2 (∥ b)", "relative_intensity": 0, "raman_active": true, "kinetic_energy": "O 54%, C 23%, H 23%", "motion": "turns HCO₂ groups"}, {"frequency_cm-1": 209, "symmetry": "B3 (∥ a)", "relative_intensity": 1, "raman_active": true, "kinetic_energy": "O 55%, C 32%"}, {"frequency_cm-1": 209, "symmetry": "A", "relative_intensity": null, "raman_active": true, "kinetic_energy": "O 80%", "motion": "turns HCO₂ groups"}, {"frequency_cm-1": 211, "symmetry": "B1 (∥ c)", "relative_intensity": 0, "raman_active": true, "kinetic_energy": "O 78%, C 16%", "motion": "shifts HCO₂ groups"}, {"frequency_cm-1": 217, "symmetry": "B2 (∥ b)", "relative_intensity": 0, "raman_active": true, "kinetic_energy": "O 85%", "motion": "turns HCO₂ groups"}, {"frequency_cm-1": 217, "symmetry": "A", "relative_intensity": null, "raman_active": true, "kinetic_energy": "O 81%", "motion": "turns HCO₂ groups"}, {"frequency_cm-1": 218, "symmetry": "B3 (∥ a)", "relative_intensity": 0, "raman_active": true, "kinetic_energy": "O 75%, C 17%", "motion": "shifts HCO₂ groups"}, {"frequency_cm-1": 227, "symmetry": "B3 (∥ a)", "relative_intensity": 0, "raman_active": true, "kinetic_energy": "O 56%, C 28%", "motion": "turns HCO₂ groups"}, {"frequency_cm-1": 227, "symmetry": "B2 (∥ b)", "relative_intensity": 0, "raman_active": true, "kinetic_energy": "O 58%, C 22%, H 19%", "motion": "turns HCO₂ groups"}, {"frequency_cm-1": 231, "symmetry": "A", "relative_intensity": null, "raman_active": true, "kinetic_energy": "O 60%, H 20%, C 18%", "motion": "turns HCO₂ groups"}, {"frequency_cm-1": 241, "symmetry": "A", "relative_intensity": null, "raman_active": true, "kinetic_energy": "O 48%, H 28%, C 24%", "motion": "turns HCO₂ groups"}, {"frequency_cm-1": 244, "symmetry": "B1 (∥ c)", "relative_intensity": 0, "raman_active": true, "kinetic_energy": "O 43%, C 34%, H 21%", "motion": "turns HCO₂ groups"}, {"frequency_cm-1": 248, "symmetry": "B2 (∥ b)", "relative_intensity": 1, "raman_active": true, "kinetic_energy": "O 70%, C 19%", "motion": "turns HCO₂ groups"}, {"frequency_cm-1": 252, "symmetry": "B1 (∥ c)", "relative_intensity": 1, "raman_active": true, "kinetic_energy": "O 72%, C 17%", "motion": "turns HCO₂ groups"}, {"frequency_cm-1": 261, "symmetry": "B3 (∥ a)", "relative_intensity": 0, "raman_active": true, "kinetic_energy": "O 75%", "motion": "turns HCO₂ groups"}, {"frequency_cm-1": 276, "symmetry": "B3 (∥ a)", "relative_intensity": 0, "raman_active": true, "kinetic_energy": "O 65%, C 19%, H 16%", "motion": "turns HCO₂ groups"}, {"frequency_cm-1": 277, "symmetry": "B2 (∥ b)", "relative_intensity": 3, "raman_active": true, "kinetic_energy": "O 58%, H 24%, C 18%", "motion": "turns HCO₂ groups"}, {"frequency_cm-1": 317, "symmetry": "B1 (∥ c)", "relative_intensity": 0, "raman_active": true, "kinetic_energy": "O 70%, H 16%", "motion": "turns HCO₂ groups"}, {"frequency_cm-1": 757, "symmetry": "B2 (∥ b)", "relative_intensity": 0, "raman_active": true, "kinetic_energy": "O 74%, C 24%", "motion": "bends HCO₂ groups"}, {"frequency_cm-1": 758, "symmetry": "A", "relative_intensity": null, "raman_active": true, "kinetic_energy": "O 74%, C 24%", "motion": "bends HCO₂ groups"}, {"frequency_cm-1": 761, "symmetry": "B3 (∥ a)", "relative_intensity": 0, "raman_active": true, "kinetic_energy": "O 74%, C 24%", "motion": "bends HCO₂ groups"}, {"frequency_cm-1": 763, "symmetry": "B1 (∥ c)", "relative_intensity": 0, "raman_active": true, "kinetic_energy": "O 74%, C 24%", "motion": "bends HCO₂ groups"}, {"frequency_cm-1": 767, "symmetry": "A", "relative_intensity": null, "raman_active": true, "kinetic_energy": "O 74%, C 24%", "motion": "bends HCO₂ groups"}, {"frequency_cm-1": 769, "symmetry": "B3 (∥ a)", "relative_intensity": 0, "raman_active": true, "kinetic_energy": "O 75%, C 23%", "motion": "bends HCO₂ groups"}, {"frequency_cm-1": 770, "symmetry": "B2 (∥ b)", "relative_intensity": 3, "raman_active": true, "kinetic_energy": "O 75%, C 23%", "motion": "bends HCO₂ groups"}, {"frequency_cm-1": 772, "symmetry": "B1 (∥ c)", "relative_intensity": 0, "raman_active": true, "kinetic_energy": "O 75%, C 23%", "motion": "bends HCO₂ groups"}, {"frequency_cm-1": 1068, "symmetry": "B1 (∥ c)", "relative_intensity": 0, "raman_active": true, "kinetic_energy": "H 57%, C 37%", "motion": "bends HCO₂ groups"}, {"frequency_cm-1": 1070, "symmetry": "B2 (∥ b)", "relative_intensity": 0, "raman_active": true, "kinetic_energy": "H 57%, C 37%", "motion": "bends HCO₂ groups"}, {"frequency_cm-1": 1073, "symmetry": "B3 (∥ a)", "relative_intensity": 0, "raman_active": true, "kinetic_energy": "H 57%, C 37%", "motion": "bends HCO₂ groups"}, {"frequency_cm-1": 1073, "symmetry": "A", "relative_intensity": null, "raman_active": true, "kinetic_energy": "H 57%, C 37%", "motion": "bends HCO₂ groups"}, {"frequency_cm-1": 1086, "symmetry": "A", "relative_intensity": null, "raman_active": true, "kinetic_energy": "H 58%, C 37%", "motion": "bends HCO₂ groups"}, {"frequency_cm-1": 1086, "symmetry": "B1 (∥ c)", "relative_intensity": 0, "raman_active": true, "kinetic_energy": "H 58%, C 36%", "motion": "bends HCO₂ groups"}, {"frequency_cm-1": 1086, "symmetry": "B2 (∥ b)", "relative_intensity": 0, "raman_active": true, "kinetic_energy": "H 58%, C 37%", "motion": "bends HCO₂ groups"}, {"frequency_cm-1": 1087, "symmetry": "B3 (∥ a)", "relative_intensity": 0, "raman_active": true, "kinetic_energy": "H 58%, C 36%", "motion": "bends HCO₂ groups"}, {"frequency_cm-1": 1360, "symmetry": "B3 (∥ a)", "relative_intensity": 7, "raman_active": true, "kinetic_energy": "O 54%, C 41%", "motion": "stretches C–O symmetrically"}, {"frequency_cm-1": 1362, "symmetry": "B1 (∥ c)", "relative_intensity": 0, "raman_active": true, "kinetic_energy": "O 54%, C 42%", "motion": "stretches C–O symmetrically"}, {"frequency_cm-1": 1363, "symmetry": "B2 (∥ b)", "relative_intensity": 0, "raman_active": true, "kinetic_energy": "O 56%, C 41%", "motion": "stretches C–O symmetrically"}, {"frequency_cm-1": 1364, "symmetry": "A", "relative_intensity": null, "raman_active": true, "kinetic_energy": "O 55%, C 41%", "motion": "stretches C–O symmetrically"}, {"frequency_cm-1": 1370, "symmetry": "B3 (∥ a)", "relative_intensity": 0, "raman_active": true, "kinetic_energy": "O 54%, C 39%", "motion": "stretches C–O symmetrically"}, {"frequency_cm-1": 1371, "symmetry": "A", "relative_intensity": null, "raman_active": true, "kinetic_energy": "O 54%, C 38%", "motion": "stretches C–O symmetrically"}, {"frequency_cm-1": 1375, "symmetry": "B1 (∥ c)", "relative_intensity": 2, "raman_active": true, "kinetic_energy": "O 56%, C 41%", "motion": "stretches C–O symmetrically"}, {"frequency_cm-1": 1376, "symmetry": "B2 (∥ b)", "relative_intensity": 7, "raman_active": true, "kinetic_energy": "O 56%, C 41%", "motion": "stretches C–O symmetrically"}, {"frequency_cm-1": 1396, "symmetry": "A", "relative_intensity": null, "raman_active": true, "kinetic_energy": "H 79%, O 17%", "motion": "bends HCO₂ groups"}, {"frequency_cm-1": 1397, "symmetry": "B3 (∥ a)", "relative_intensity": 1, "raman_active": true, "kinetic_energy": "H 77%, O 18%", "motion": "bends HCO₂ groups"}, {"frequency_cm-1": 1397, "symmetry": "B2 (∥ b)", "relative_intensity": 7, "raman_active": true, "kinetic_energy": "H 79%, O 16%", "motion": "bends HCO₂ groups"}, {"frequency_cm-1": 1401, "symmetry": "A", "relative_intensity": null, "raman_active": true, "kinetic_energy": "H 77%, O 17%", "motion": "bends HCO₂ groups"}, {"frequency_cm-1": 1404, "symmetry": "B1 (∥ c)", "relative_intensity": 4, "raman_active": true, "kinetic_energy": "H 87%", "motion": "bends HCO₂ groups"}, {"frequency_cm-1": 1409, "symmetry": "B2 (∥ b)", "relative_intensity": 0, "raman_active": true, "kinetic_energy": "H 89%", "motion": "bends HCO₂ groups"}, {"frequency_cm-1": 1410, "symmetry": "B1 (∥ c)", "relative_intensity": 0, "raman_active": true, "kinetic_energy": "H 88%", "motion": "bends HCO₂ groups"}, {"frequency_cm-1": 1411, "symmetry": "B3 (∥ a)", "relative_intensity": 4, "raman_active": true, "kinetic_energy": "H 89%", "motion": "bends HCO₂ groups"}, {"frequency_cm-1": 1547, "symmetry": "B1 (∥ c)", "relative_intensity": 12, "raman_active": true, "kinetic_energy": "C 70%, O 24%", "motion": "stretches C–O antisymmetrically"}, {"frequency_cm-1": 1548, "symmetry": "B3 (∥ a)", "relative_intensity": 100, "raman_active": true, "kinetic_energy": "C 71%, O 25%", "motion": "stretches C–O antisymmetrically"}, {"frequency_cm-1": 1556, "symmetry": "A", "relative_intensity": null, "raman_active": true, "kinetic_energy": "C 66%, O 19%", "motion": "stretches C–O antisymmetrically"}, {"frequency_cm-1": 1560, "symmetry": "B2 (∥ b)", "relative_intensity": 18, "raman_active": true, "kinetic_energy": "C 66%, O 20%", "motion": "stretches C–O antisymmetrically"}, {"frequency_cm-1": 1567, "symmetry": "A", "relative_intensity": null, "raman_active": true, "kinetic_energy": "C 68%, O 21%", "motion": "stretches C–O antisymmetrically"}, {"frequency_cm-1": 1569, "symmetry": "B1 (∥ c)", "relative_intensity": 70, "raman_active": true, "kinetic_energy": "C 71%, O 23%", "motion": "stretches C–O antisymmetrically"}, {"frequency_cm-1": 1579, "symmetry": "B3 (∥ a)", "relative_intensity": 12, "raman_active": true, "kinetic_energy": "C 67%, O 21%", "motion": "stretches C–O antisymmetrically"}, {"frequency_cm-1": 1647, "symmetry": "B2 (∥ b)", "relative_intensity": 0, "raman_active": true, "kinetic_energy": "C 69%, O 27%", "motion": "stretches C–O antisymmetrically"}, {"frequency_cm-1": 2956, "symmetry": "B2 (∥ b)", "relative_intensity": 3, "raman_active": true, "kinetic_energy": "H 92%", "motion": "stretches C–H"}, {"frequency_cm-1": 2956, "symmetry": "B1 (∥ c)", "relative_intensity": 0, "raman_active": true, "kinetic_energy": "H 92%", "motion": "stretches C–H"}, {"frequency_cm-1": 2957, "symmetry": "B3 (∥ a)", "relative_intensity": 0, "raman_active": true, "kinetic_energy": "H 92%", "motion": "stretches C–H"}, {"frequency_cm-1": 2958, "symmetry": "A", "relative_intensity": null, "raman_active": true, "kinetic_energy": "H 92%", "motion": "stretches C–H"}, {"frequency_cm-1": 3030, "symmetry": "B1 (∥ c)", "relative_intensity": 0, "raman_active": true, "kinetic_energy": "H 92%", "motion": "stretches C–H"}, {"frequency_cm-1": 3030, "symmetry": "B3 (∥ a)", "relative_intensity": 0, "raman_active": true, "kinetic_energy": "H 92%", "motion": "stretches C–H"}, {"frequency_cm-1": 3033, "symmetry": "B2 (∥ b)", "relative_intensity": 0, "raman_active": true, "kinetic_energy": "H 92%", "motion": "stretches C–H"}, {"frequency_cm-1": 3033, "symmetry": "A", "relative_intensity": null, "raman_active": true, "kinetic_energy": "H 92%", "motion": "stretches C–H"}]}, "structure": {"cell": {"a": 6.413, "b": 7.418, "c": 8.629}, "sites": [["Pb", "4a", 0.07, 0.2355, 0.3336], ["H", "4a", -0.0238, 0.0161, 0.7852], ["H", "4a", 0.2479, 0.8092, 0.4866], ["C", "4a", 0.0687, 0.1009, 0.7065], ["C", "4a", 0.2528, 0.6603, 0.4879], ["O", "4a", 0.019, 0.7325, 0.8578], ["O", "4a", 0.1494, 0.579, 0.3864], ["O", "4a", 0.1397, 0.4137, 0.0924], ["O", "4a", 0.243, 0.944, 0.1859]], "relaxed_in": "r²SCAN+rVV10", "starting_structure": "a measured one from the Crystallography Open Database"}, "ground_state": {"method": "r²SCAN+rVV10", "program": "dft", "energy_above_hull_meV_per_atom": 133, "magnetic_order": "none"}, "notes_on_the_results": {"notes": ["The Born charges, as means over directions and each element's atoms, are 3.46 for Pb, 0.05 for H, 1.63 for C and −1.70 for O. A line's dipole needn't follow from the mean Born charges, since their principal values run from 0.22 to 4.00 for C and from −3.28 to −0.55 for O."]}, "run_times": {"this_property": ["r²SCAN+rVV10 finite-difference Γ-point phonons with their ground state (36 atoms, 24 k-points): 6.4 min on 16 vCPUs (Intel Xeon).", "r²SCAN DFPT permittivity and Born charges with their ground state (36 atoms, 24 k-points, further k-points of its own for the field's response): 20 s on 16 vCPUs (Intel Xeon).", "Together these used 1.8 vCPU-hours."]}}